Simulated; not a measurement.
{"formula": "Sc3InO2", "space_group": "Pmmn", "property": "optical response and colour of a metal", "method": {"name": "r²SCAN", "program": "dft", "known_error": "In our tests on 21 metals, its reflectance near 633 nm missed the measured one by 4 percentage points in the median, but by 19 to 28 in copper, TiN and AuAl₂, and in an earlier test by 38 in VN."}, "notes": ["The spectrum is that of independent particles, without local fields or spin–orbit coupling. The free electrons' damping isn't calculated, but taken as 0.1 eV. The transitions between bands are smeared by 0.1 eV, and their lifetimes, which would smooth peaks and dips, are left out.", "A reflectance is a flat surface's at normal incidence, and the colour is that of its mirror reflection in daylight. They and ε are means over polarisations. The film is free-standing and has that mean ε, and the sunlight is AM1.5G. The sphere is far smaller than the wavelength, and a value for a range is a mean over photon energy.", "The lowest plasmon is taken as the first energy at which ε₁ rises through zero with an ε₂ under 2, or under 5 if that zero is sharp. The strongest peak of energy loss can lie far higher. Over 8 eV ε₁ often grazes zero, so the plasmon can be many eV wide, and another zero could have counted. Its energy hasn't been tested against measurement."], "structure": {"origin_choice": 2, "cell": {"a": 3.508, "b": 10.63, "c": 5.785}, "sites": [["Sc", "2a", 0.25, 0.25, 0.1911], ["Sc", "4e", 0.25, 0.0222, 0.7734], ["In", "2b", 0.25, 0.75, 0.3769], ["O", "4e", 0.25, 0.0641, 0.1231]], "relaxed_in": "r²SCAN", "starting_structure": "a calculated one from the Alexandria database"}, "values": {"unscreened_plasma_energy_of_free_electrons_eV": 1.73, "least_unscreened_plasma_energy_over_polarisations_eV": 1.05, "polarisation_of_plasmon_and_onset": "along a", "lowest_plasmon_eV": 9.26, "interband_onset_eV": null, "reflectance_percent": {"450 nm": 51, "550 nm": 51, "633 nm": 46, "650 nm": 46}, "permittivity_at_633_nm": {"ε1": 7.6, "ε2": 17}, "interband_ε2": {"0.5 eV": 19, "0.75 eV": 16, "1 eV": 16, "1.25 eV": 14, "1.5 eV": 14, "2 eV": 17, "3 eV": 9.6, "5 eV": 5.4}, "colour_CIELAB": {"L*": 76, "a*": -3, "b*": -1, "C*": 3}, "sunlight_absorbed_by_an_opaque_piece_percent": 52, "daylight_through_a_10_nm_film_percent": 25, "width_of_hyperbolic_range_eV": 0.0, "absorption_of_a_small_sphere_in_water_um2_per_um3": {"400 to 700 nm": 17, "700 to 1350 nm": 5.0}, "mean_interband_ε2_from_800_to_2500_nm": 15}, "ground_state": {"method": "r²SCAN", "program": "dft", "energy_above_hull_meV_per_atom": 74, "magnetic_order": "none"}, "notes_on_the_results": {"notes": ["The free electrons' plasma energy is 1.73 eV (2.5 along a, 1.3 along b and 1.1 along c). The plasmon is given for light polarised along a, where the crystal conducts best. That polarisation's ε₁ first rises through zero at 0.87 eV, but with an ε₂ of 25 that is too damped to count as a plasmon. The lowest zero that is sharp, or has little loss, is the plasmon at 9.26 eV. By axis, the lowest plasmons are: none under 8 eV (a zero at 0.87 eV is too damped) along a, none under 8 eV (a zero at 0.22 eV is too damped) along b and 5.78 eV (a zero at 0.21 eV is too damped) along c.", "Up to 8 eV, the mean ε₂ of the transitions between bands has a local peak of 19 at 2.2 eV. For light polarised along a, the ε₂ of the transitions between bands is already over 1 at 0.3 eV, the lowest energy that is looked at, so no onset is given. A clear window, in which it stays under 1 just above the plasmon, is looked for only where the plasmon lies under 5 eV.", "At 633 nm, depending on the polarisation, it reflects 43% along a, 48% along b and 46% along c, a contrast of 5 points.", "The absorption of a small sphere of it in water has no strong, clear peak between 0.5 and 5 eV, but rises to 85 μm² per μm³ by 5 eV. The sphere's plasmon needs ε₁ near −3.5 and a small ε₂.", "From 3.43 eV to 5.37 eV, ε₁ is negative for one polarisation and positive for another, and that is the widest of several such stretches. But to count as hyperbolic it has to be larger in size than ε₂ in both, and no such range is 0.05 eV wide. Within that stretch it comes nearest at 4.77 eV, where ε is 1.7 + 6.0i along a, −0.60 + 6.2i along b and −1.5 + 5.4i along c."]}, "run_times": {"this_property": ["r²SCAN single point with independent-particle optics (12 atoms, 270 k-points, 94 empty bands): 46 min on 4 vCPUs (AMD EPYC)."]}}